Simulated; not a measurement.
{"formula": "AgFeO2", "space_group": "P6_3/mmc", "property": "altermagnetism and spin splitting", "method": {"name": "r²SCAN+U (U = 2.5 eV on Fe)", "program": "dft", "known_error": "Its classing of a given order agreed with a second analysis for all 137 antiferromagnets in our tests, so it is as sure as the calculated order and structure."}, "notes": ["These values belong to the calculated collinear order, which may well not be the real one, and another order would have others.", "The remaining notes are on the crystal's structure and ground state.", "In our tests on oxides, the gap in r²SCAN with a U missed measured ones by 0.5 eV on average, and was about as often too wide as too narrow.", "r²SCAN+U can choose the wrong magnetic order, or give one to a crystal that really has none."], "caution": "The crystal's structure or ground state is in some doubt; see the notes after the results.", "values": {"is_altermagnet": false, "largest_spin_moment_within_a_sphere_μB": 4.01, "best_other_order_less_best_altermagnet_meV_per_magnetic_atom": -7.2}, "structure": {"cell": {"a": 3.043, "c": 12.448}, "sites": [["Ag", "2c", "1/3", "2/3", 0.25], ["Fe", "2a", 0, 0, 0], ["O", "4f", "1/3", "2/3", 0.0823]], "relaxed_in": "r²SCAN+U (U = 2.5 eV on Fe)", "starting_structure": "a calculated one from the Materials Project"}, "ground_state": {"method": "r²SCAN+U", "program": "dft", "energy_above_hull_meV_per_atom": 0, "magnetic_order": "antiferromagnetic"}, "notes_on_the_results": {"notes": ["In the calculated order, spins are opposed in 1/3 of the Fe–Fe pairs at 3.04 Å. The real crystal's pattern can be another.", "It isn't an altermagnet, since a translation takes one spin's atoms to the other's, which makes the two spins' bands the same at every k-point. Of the orders that were searched, the best altermagnet lies 7.2 meV per Fe higher.", "The remaining notes are on the crystal's structure and ground state.", "In its magnetic order, a distortion strains the crystal by up to 0.2%, which is averaged out in the structure that is given."]}}